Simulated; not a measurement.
{"formula": "Rh2TaSn", "space_group": "I4/mmm", "property": "optical response and colour of a metal", "method": {"name": "r²SCAN", "program": "dft", "known_error": "In our tests on 21 metals, its reflectance near 633 nm missed the measured one by 4 percentage points in the median, but by 19 to 28 in copper, TiN and AuAl₂, and in an earlier test by 38 in VN."}, "notes": ["The spectrum is that of independent particles, without local fields or spin–orbit coupling. The free electrons' damping isn't calculated, but taken as 0.1 eV. The transitions between bands are smeared by 0.1 eV, and their lifetimes, which would smooth peaks and dips, are left out.", "A reflectance is a flat surface's at normal incidence, and the colour is that of its mirror reflection in daylight. They and ε are means over polarisations. The film is free-standing and has that mean ε, and the sunlight is AM1.5G. The sphere is far smaller than the wavelength, and a value for a range is a mean over photon energy.", "These are the figures of the magnetic order that is given, and can change much with that order. The plasma energy and colour can be far off if the moments are false.", "The lowest plasmon is taken as the first energy at which ε₁ rises through zero with an ε₂ under 2, or under 5 if that zero is sharp. The strongest peak of energy loss can lie far higher. Over 8 eV ε₁ often grazes zero, so the plasmon can be many eV wide, and another zero could have counted. Its energy hasn't been tested against measurement."], "caution": "The crystal's structure or ground state is in some doubt; see the notes after the results.", "values": {"unscreened_plasma_energy_of_free_electrons_eV": 3.71, "polarisation_of_plasmon_and_onset": "none, as they are those of the mean ε", "lowest_plasmon_eV": 15.75, "interband_onset_eV": null, "reflectance_percent": {"450 nm": 51, "550 nm": 49, "633 nm": 49, "650 nm": 48}, "permittivity_at_633_nm": {"ε1": 11, "ε2": 19}, "interband_ε2": {"0.5 eV": 32, "0.75 eV": 35, "1 eV": 25, "1.25 eV": 20, "1.5 eV": 19, "2 eV": 19, "3 eV": 21, "5 eV": 13}, "colour_CIELAB": {"L*": 76, "a*": 0, "b*": -1, "C*": 1}, "sunlight_absorbed_by_an_opaque_piece_percent": 48, "daylight_through_a_10_nm_film_percent": 21, "width_of_hyperbolic_range_eV": 0.0, "absorption_of_a_small_sphere_in_water_um2_per_um3": {"400 to 700 nm": 9.2, "700 to 1350 nm": 5.0}, "mean_interband_ε2_from_800_to_2500_nm": 26}, "structure": {"cell": {"a": 4.117, "c": 7.584}, "sites": [["Rh", "4d", 0, 0.5, 0.25], ["Ta", "2a", 0, 0, 0], ["Sn", "2b", 0, 0, 0.5]], "relaxed_in": "r²SCAN", "starting_structure": "a calculated one from the Alexandria database"}, "ground_state": {"method": "r²SCAN", "program": "dft", "energy_above_hull_meV_per_atom": 80, "magnetic_order": "ferromagnetic", "kind_of_order_is_decided_in_this_method": false}, "notes_on_the_results": {"notes": ["The free electrons' plasma energy is 3.71 eV (3.7 across c and 3.8 along c). The mean ε₁ first rises through zero at 0.63 eV, but with an ε₂ of 40 that is too damped to count as a plasmon. The lowest zero that is sharp, or has little loss, is the plasmon at 15.75 eV.", "Up to 8 eV, the mean ε₂ of the transitions between bands has local peaks of 35 at 0.7 eV and 22 at 2.6 eV. It is already over 1 at 0.3 eV, the lowest energy that is looked at, so no onset is given. A clear window, in which it stays under 1 just above the plasmon, is looked for only where the plasmon lies under 5 eV.", "At 633 nm, by axis, ε is 16 + 15i across c and 2.4 + 27i along c. Depending on the polarisation, it reflects 45% across c and 57% along c, a contrast of 12 points.", "The absorption of a small sphere of it in water has no strong, clear peak between 0.5 and 5 eV, but rises to 41 μm² per μm³ by 5 eV. The sphere's plasmon needs ε₁ near −3.5 and a small ε₂.", "From 4.04 eV to 4.40 eV, ε₁ is negative for one polarisation and positive for another, and that is the widest of several such stretches. But to count as hyperbolic it has to be larger in size than ε₂ in both, and no such range is 0.05 eV wide. Within that stretch it comes nearest at 4.24 eV, where ε is 0.63 + 15i across c and −2.3 + 21i along c.", "The remaining notes are on the crystal's structure and ground state.", "The magnetic order is undecided, since the lowest states are too close to rank with confidence. DFT often gives a metal weak moments that the real one lacks, so this one's may not be real."]}, "run_times": {"this_property": ["r²SCAN single point with independent-particle optics (4 atoms, 3,456 k-points, 67 bands, k·p interpolation between the k-points, spin-polarised): 98 s on 4 vCPUs (AMD EPYC)."]}}